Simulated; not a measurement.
{"formula": "CsAuNpTe3", "space_group": "Cmcm", "property": "Bader charges", "method": {"name": "r²SCAN+rVV10, with Bader's analysis of the density", "program": "our DFT code", "known_error": "In our tests on over 100 crystals, our DFT code's and VASP's mean charges of an element differed by 0.01 e in the median, and by about 0.3 e at most, in perchlorates, where our DFT code's match a calculation with all the electrons."}, "notes": ["Sites are numbered by element in the order of the structure's list, and are given only where an element's atoms differ by 0.05 e or more.", "A Bader charge is not an oxidation state: in a salt it's usually smaller, and in an alloy it also counts how the atoms share the space.", "Our own script averages the atoms' charges, and gives any maximum of the density on a bond between two like atoms of a non-metal or metalloid to those atoms.", "The values leave out spin–orbit coupling.", "The remaining notes are on the crystal's structure and ground state.", "A partly filled 5f shell has several states in r²SCAN, and a calculation can end in one that is up to 0.1 eV per atom above the lowest, with another gap and another ranking of the magnetic orders.", "The ground state's moments on neptunium are the spins alone, without the orbital moments that spin–orbit coupling brings. The real moments on neptunium, and their order, may be quite different, or they may vanish.", "With moments on an open 5f shell, the gap in r²SCAN+rVV10 was typically one to two thirds of HSE06's in our tests, both without spin–orbit coupling, which may narrow them.", "r²SCAN+rVV10 can choose the wrong magnetic order, or give one to a crystal that really has none."], "caution": "The crystal's structure or ground state is in some doubt; see the notes after the results.", "values": {"mean_charges_e": {"Cs": 0.77, "Au": -0.39, "Np": 1.7, "Te": -0.69}, "charges_of_unlike_sites_e": {"Te1": -0.57, "Te2": -0.75}, "mean_basin_volumes_Å3": {"Cs": 37.8, "Au": 26.2, "Np": 21.8, "Te": 41.4}}, "structure": {"cell": {"a": 4.411, "b": 16.692, "c": 11.406}, "sites": [["Cs", "4c", 0, 0.2502, 0.25], ["Au", "4c", 0, 0.5385, 0.25], ["Np", "4a", 0, 0, 0], ["Te", "4c", 0, 0.9362, 0.25], ["Te", "8f", 0, 0.3747, 0.5464]], "relaxed_in": "r²SCAN+rVV10", "starting_structure": "a calculated one from the Open Quantum Materials Database"}, "ground_state": {"method": "r²SCAN+rVV10", "program": "our DFT code", "energy_above_hull_meV_per_atom": 0, "magnetic_order": "antiferromagnetic", "kind_of_order_is_decided_in_this_method": false}, "notes_on_the_results": {"notes": ["The remaining notes are on the crystal's structure and ground state.", "The magnetic order is undecided, since the states that were compared may fill their orbitals differently.", "In rougher runs, whose k-points may differ, another magnetic order lies only 1.3 meV per Np above the one that is given, and has a gap in r²SCAN+rVV10 that is about 0.3 eV narrower.", "An earlier run with moments ended about 21 meV per atom below the ground state that is given, in a state of the electrons that the final runs didn't find again. So the crystal's energy is probably too high by about that, and the differences between its magnetic orders are in doubt.", "The ground state's band edges weren't searched for again with spin–orbit coupling, so its gap with that may be too wide."]}, "run_times": {"this_property": ["Our DFT code, r²SCAN+rVV10 single point with Bader charges (24 atoms, 60 k-points, spin-polarised): 2.2 min on 16 vCPUs (AMD EPYC)."]}}